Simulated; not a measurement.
{"formula": "C11H11F3N2O3S", "space_group": "P-1", "property": "relaxed structure and formation energy", "method": {"name": "r²SCAN+rVV10", "program": "dft", "known_error": "On molecular and organic crystals with hydrogen in our tests, none with a Hubbard U, it put 14 formation energies 0.1 eV per atom below their measured enthalpies, and made volumes 5% too small, on average. Its competing phases and elements may have used any of our builds. Put on one zero, their energies agreed within 0.13 meV per atom in nine of ten, but about one magnetic run in fifty ended in another state."}, "notes": ["The hull is built from a list of measured and predicted phases of these elements, in the same method. Most of those were relaxed by a learned potential and then loosely by DFT, which in a few left the potential's cell as it was.", "The formation energy leaves out zero-point energy, which matters with so much hydrogen.", "The cohesive energy is relative to free atoms, and not to free molecules.", "An organic compound can lie far above the hull and still keep, since its bonds change only over high barriers.", "The groups are judged by their atoms' distances, and leave out bonds to metals.", "A label such as C1 counts that element's sites, in the structure's order.", "The formation energy is relative to graphite, H₂ molecules, O₂ molecules, N₂ molecules, orthorhombic S₈ and F₂ molecules.", "Our list of phases has no other structure of this formula, so none was compared.", "In a crystal of molecules, the gap in r²SCAN+rVV10 was typically 35 to 45% narrower than by G₀W₀ in our tests."], "values": {"formation_energy_eV_per_atom": -0.431, "energy_above_hull_meV_per_atom": 301, "cohesive_energy_eV_per_atom": 4.77, "band_gap_eV": 4.01, "gap_is_direct": false, "least_direct_gap_eV": 4.04, "density_g_per_cm3": 1.64, "volume_Å3_per_atom": 10.05, "magnetic_order": "none", "covalent_groups_of_non_metals_per_formula_unit": {"C11H11F3N2O3S": 1}, "dimensions_of_bonding": 0, "is_polar": false, "nearest_neighbours_Å": {"C–H": 1.08, "C–N": 1.32, "C–F": 1.33, "C–C": 1.38, "O–S": 1.42, "C–O": 1.43}, "neighbours": {"C1": "2 C at 1.38 and 1.39 Å and 1 O at 1.43 Å", "C2 and C5": "1 N at 1.37 to 1.38 Å and 2 C at 1.39 to 1.41 Å", "C3": "3 F at 1.33 Å and 1 S at 1.86 Å", "C4": "2 H at 1.09 Å (107° apart), 1 N at 1.45 Å and 1 C at 1.52 Å (N–C–C 112°)", "C6, C7 and C9": "1 H at 1.08 Å and 2 C at 1.38 to 1.39 Å (C–C–C 116 to 119°)", "C8 and C11": "3 H at 1.09 Å and 1 C at 1.48 to 1.52 Å", "C10": "2 N at 1.32 and 1.37 Å and 1 C at 1.48 Å", "H1, H2, H3, H4, H5, H6, H7, H8, H9, H10 and H11": "1 C at 1.08 to 1.09 Å", "O1": "1 C at 1.43 Å and 1 S at 1.58 Å (C–O–S 121°)", "O2 and O3": "1 S at 1.42 to 1.43 Å", "N1": "3 C (2 at 1.37 and 1 at 1.45 Å)", "N2": "2 C at 1.32 and 1.38 Å (105° apart)", "S": "3 O (1 at 1.42, 1 at 1.43 and 1 at 1.58 Å) and 1 C at 1.86 Å", "F1, F2 and F3": "1 C at 1.33 Å"}, "lowest_mixture_of_other_formulas": [{"formula": "NH4HF2", "space_group": "Pmna", "share_of_atoms": 0.344, "formation_energy_eV_per_atom": -1.183, "structure_is_from": "the Materials Project"}, {"formula": "C", "share_of_atoms": 0.323}, {"formula": "NH4HCO3", "space_group": "Pccn", "share_of_atoms": 0.215, "formation_energy_eV_per_atom": -0.965, "structure_is_from": "the Materials Project"}, {"formula": "(H3O)F", "space_group": "Pnma", "share_of_atoms": 0.054, "formation_energy_eV_per_atom": -1.363, "structure_is_from": "the Materials Project"}, {"formula": "CO2", "space_group": "Pa-3", "share_of_atoms": 0.032, "formation_energy_eV_per_atom": -1.384, "structure_is_from": "the Materials Project"}, {"formula": "S", "share_of_atoms": 0.032}], "energy_above_that_mixture_meV_per_atom": 301}, "structure": {"cell": {"a": 6.096, "b": 8.805, "c": 12.302, "alpha": 102.95, "beta": 101.46, "gamma": 95.91}, "sites": [["C", "2i", 0.0212, 0.3574, 0.3228], ["C", "2i", 0.0204, 0.7226, 0.4822], ["C", "2i", 0.1577, 0.8059, 0.965], ["C", "2i", 0.1606, 0.7924, 0.3179], ["C", "2i", 0.1953, 0.3368, 0.5058], ["C", "2i", 0.1926, 0.704, 0.6681], ["C", "2i", 0.2184, 0.3796, 0.4059], ["C", "2i", 0.2205, 0.9706, 0.3456], ["C", "2i", 0.2159, 0.7452, 0.5679], ["C", "2i", 0.2415, 0.3011, 0.6752], ["C", "2i", 0.3415, 0.2961, 0.7941], ["H", "2i", 0.0743, 0.0255, 0.3167], ["H", "2i", 0.0993, 0.7422, 0.2259], ["H", "2i", 0.2822, 0.0198, 0.4379], ["H", "2i", 0.271, 0.3741, 0.8562], ["H", "2i", 0.3078, 0.7384, 0.3465], ["H", "2i", 0.3089, 0.1771, 0.8063], ["H", "2i", 0.3393, 0.7144, 0.7369], ["H", "2i", 0.3525, 0.0032, 0.303], ["H", "2i", 0.3772, 0.4345, 0.3947], ["H", "2i", 0.3808, 0.7874, 0.5563], ["H", "2i", 0.5233, 0.3346, 0.8137], ["O", "2i", 0.0329, 0.4152, 0.2241], ["O", "2i", 0.1793, 0.4219, 0.0576], ["O", "2i", 0.26, 0.2086, 0.1567], ["N", "2i", 0.0148, 0.2573, 0.6272], ["N", "2i", 0.3554, 0.3489, 0.605], ["S", "2i", 0.1161, 0.3148, 0.1212], ["F", "2i", 0.1314, 0.8688, 0.0696], ["F", "2i", 0.2172, 0.9209, 0.9176], ["F", "2i", 0.3192, 0.7161, 0.972]], "relaxed_in": "r²SCAN+rVV10", "before_relaxation": {"source": "a measured one from the Crystallography Open Database", "space_group": "P-1", "cell": {"a": 6.213, "b": 9.097, "c": 12.481, "alpha": 102.04, "beta": 101.67, "gamma": 97.19}, "sites": [["C", "2i", 0.0165, 0.3569, 0.3241], ["C", "2i", 0.0237, 0.7183, 0.4815], ["C", "2i", 0.1539, 0.8047, 0.96], ["C", "2i", 0.1611, 0.7951, 0.32], ["C", "2i", 0.1886, 0.3396, 0.5058], ["C", "2i", 0.1946, 0.7021, 0.6652], ["C", "2i", 0.2104, 0.3802, 0.4061], ["C", "2i", 0.2118, 0.9682, 0.3476], ["C", "2i", 0.217, 0.741, 0.5663], ["C", "2i", 0.2373, 0.3051, 0.674], ["C", "2i", 0.3383, 0.2992, 0.7921], ["H", "2i", 0.0754, 0.0061, 0.3203], ["H", "2i", 0.111, 0.7564, 0.2383], ["H", "2i", 0.2621, 0.0069, 0.4296], ["H", "2i", 0.2694, 0.3609, 0.8437], ["H", "2i", 0.2978, 0.7572, 0.3475], ["H", "2i", 0.3142, 0.1937, 0.7988], ["H", "2i", 0.3256, 0.7158, 0.7276], ["H", "2i", 0.3282, 0.0059, 0.3126], ["H", "2i", 0.3552, 0.4228, 0.3954], ["H", "2i", 0.3628, 0.7828, 0.5561], ["H", "2i", 0.4957, 0.3377, 0.8101], ["O", "2i", 0.0265, 0.4101, 0.2236], ["O", "2i", 0.174, 0.4165, 0.0619], ["O", "2i", 0.2496, 0.2151, 0.1638], ["N", "2i", 0.0125, 0.2613, 0.6273], ["N", "2i", 0.3493, 0.3521, 0.6046], ["S", "2i", 0.1103, 0.3147, 0.1258], ["F", "2i", 0.1222, 0.8723, 0.0588], ["F", "2i", 0.2223, 0.9114, 0.9107], ["F", "2i", 0.3109, 0.7208, 0.9754]]}}, "measured": ["Measured at 150 K: a = 6.213 Å, b = 9.097 Å, c = 12.481 Å, α = 102.04°, β = 101.67° and γ = 97.19° (Inorganic Chemistry, 2010; COD 4314733). The relaxed volume is 6.3% smaller. In the measured cell, the relaxed fractional coordinates put every atom but H within 0.15 Å of its measured place, and every H within 0.22 Å. A measured place of H is often rough, above all where it was found with X-rays, which hardly see H and put it too near the atom that it is bonded to."], "notes_on_the_results": {"notes": ["DFT reaches this structure both by itself and after a learned potential has taken the relaxation's first steps. No distortion of lower symmetry was looked for, except any that an order of spins or orbitals brings, so the crystal may be unstable against one.", "Its volume ends 6% smaller than in the measured structure from which it began. The calculation leaves out thermal and zero-point expansion.", "The strongest bonds, judged by their lengths, form separate C₁₁H₁₁O₃N₂SF₃ groups, and the shortest contact between those is H–N at 2.28 Å. Between atoms other than H it is O–F at 2.91 Å.", "No moments survive from a start with parallel spins.", "The band gap is indirect, from a point near k = (0.26, 0.22, −0.15) to the zone-boundary point k = (0.5, 0, 0). At their nearest, the two edges' k-points lie 0.30 Å⁻¹ apart. The least direct gap lies at a point near k = (0.43, 0.07, −0.1). Here k is in the reciprocal axes of the conventional cell."]}, "run_times": {"relaxation_and_ground_state": ["The learned potential PET-MAD, first guess at the structure, which DFT may not use (62 atoms): 56 s on 4 vCPUs (AMD EPYC).", "r²SCAN+rVV10 single point, 2 runs (62 atoms, 16 k-points, spin-polarised): 11 to 33 s each on 16 vCPUs.", "r²SCAN+rVV10 relaxation, 4 runs (62 atoms): from 16 s (12 k-points, 10 steps) to 91 s (16 k-points, 16 steps) on 16 vCPUs, summing to 2.6 min.", "r²SCAN+rVV10 single point with band energies, 3 runs (62 atoms, 16 k-points): from 18 s (bands at 15 k-points) to 31 s (bands at 45 k-points) on 16 vCPUs, summing to 74 s.", "Together these used 77 vCPU-minutes."]}}